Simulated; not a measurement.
{"formula": "SrLa5Ag6", "space_group": "Cmmm", "property": "relaxed structure and formation energy", "method": {"name": "r²SCAN", "program": "dft", "known_error": "On alloys and other crystals with few anions or none in our tests, it missed measured formation enthalpies by 0.05 eV per atom and volumes by 1.5% on average. Its competing phases and elements may have used any of our builds. Put on one zero, their energies agreed within 0.13 meV per atom in nine of ten, but about one magnetic run in fifty ended in another state."}, "notes": ["A learned potential took the relaxation's first steps, and DFT finished it. No distortion of lower symmetry was looked for, except any that an order of spins or orbitals brings, so the crystal may be unstable against one.", "The hull is built from a list of measured and predicted phases of these elements, in the same method. Most of those were relaxed by a learned potential and then loosely by DFT, which in a few left the potential's cell as it was.", "In our tests the cohesive energies of 22 transition metals missed by 0.4 eV per atom on average, and a compound carries its elements' errors in proportion.", "The states at the Fermi level are averaged over about 0.1 eV.", "A label such as La1 counts that element's sites, in the structure's order.", "The formation energy is relative to fcc Sr (ferromagnetic in r²SCAN, unlike the real metal; the moments lower that metal by about 8 meV per Sr atom), double hcp La and fcc Ag.", "Our list of phases has no other structure of this formula, so none was compared."], "values": {"formation_energy_eV_per_atom": -0.257, "energy_above_hull_meV_per_atom": 14, "cohesive_energy_eV_per_atom": 3.48, "band_gap_eV": 0.0, "states_at_fermi_level_per_eV_per_atom": 0.76, "unenhanced_sommerfeld_coefficient_mJ_per_K2_per_mol_of_atoms": 1.79, "density_g_per_cm3": 7.06, "volume_Å3_per_atom": 28.0, "magnetic_order": "none", "dimensions_of_bonding": 3, "is_polar": false, "nearest_neighbours_Å": {"La–Ag": 3.25, "Sr–Ag": 3.36}, "neighbours": {"Sr": "8 Ag (4 at 3.36 and 4 at 3.38 Å) and 6 La (4 at 3.80 and 2 at 3.82 Å)", "La1": "8 Ag (4 at 3.26 and 4 at 3.36 Å), 2 Sr at 3.82 Å and 4 La at 3.82 Å", "La2": "8 Ag (2 at 3.30, 4 at 3.32 and 2 at 3.34 Å), 2 Sr at 3.80 Å and 4 La (2 at 3.82 and 2 at 3.88 Å)", "La3": "8 Ag (2 at 3.25, 2 at 3.26 and 4 at 3.30 Å) and 6 La (4 at 3.82 and 2 at 3.84 Å)", "Ag1": "6 La (4 at 3.26 and 2 at 3.34 Å), 2 Sr at 3.36 Å and 1 Ag at 3.64 Å", "Ag2": "7 La at 3.25 to 3.36 Å, 1 Sr at 3.38 Å and 6 Ag at 3.73 to 3.88 Å"}, "lowest_mixture_of_other_formulas": [{"formula": "LaAg", "space_group": "Pnma", "share_of_atoms": 0.833, "formation_energy_eV_per_atom": -0.268, "structure_is_by_analogy": true}, {"formula": "SrAg", "space_group": "Pnma", "share_of_atoms": 0.167, "formation_energy_eV_per_atom": -0.29, "structure_is_from": "the Materials Project"}], "energy_above_that_mixture_meV_per_atom": 14}, "structure": {"cell": {"a": 5.412, "b": 16.265, "c": 7.634}, "sites": [["Sr", "2a", 0, 0, 0], ["La", "2d", 0, 0, 0.5], ["La", "4i", 0, 0.3356, 0], ["La", "4j", 0, 0.3339, 0.5], ["Ag", "4l", 0, 0.5, 0.2613], ["Ag", "8n", 0, 0.1711, 0.2524]], "relaxed_in": "r²SCAN", "before_relaxation": {"source": "a calculated one from the Alexandria database", "space_group": "Cmmm", "cell": {"a": 5.449, "b": 16.35, "c": 7.627}, "sites": [["Sr", "2a", 0, 0, 0], ["La", "2d", 0, 0, 0.5], ["La", "4i", 0, 0.3353, 0], ["La", "4j", 0, 0.3338, 0.5], ["Ag", "4l", 0, 0.5, 0.261], ["Ag", "8n", 0, 0.1709, 0.2528]]}}, "notes_on_the_results": {"notes": ["The relaxed crystal is itself among the listed phases, one from Alexandria.", "No lower state came from starting with parallel or opposed spins."]}, "run_times": {"relaxation_and_ground_state": ["The learned potential PET-MAD, first guess at the structure, which DFT may not use (12 atoms): 15 s on 4 vCPUs (AMD EPYC).", "r²SCAN single point, 2 runs (12 atoms): 16 s (120 k-points, light settings) and 21 s (24 k-points, spin-polarised) on 4 vCPUs (AMD EPYC).", "r²SCAN single point, 9 runs (12 atoms): from 10 s to 18 s (both of those: 120 k-points, spin-polarised, light settings) on 16 vCPUs (AMD EPYC), summing to 1.9 min.", "r²SCAN relaxation (12 atoms, 144 k-points, 4 steps): 14 s on 16 vCPUs (AMD EPYC).", "r²SCAN single point with band energies (12 atoms, 144 k-points, bands at 116 k-points): 21 s on 16 vCPUs (AMD EPYC).", "Together these used 44 vCPU-minutes."]}}